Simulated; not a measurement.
{"material": "amorphous Ti₆₀Al₃₁Hf₉ oxide", "family": "amorphous high-κ oxides", "design": {"base": "Ti", "second": "Hf", "second_percent": 9, "third": "Al", "third_percent": 31, "fourth": null, "fourth_percent": 0, "nitrogen": 0}, "nominal_atomic_percent": {"Al": 10.9, "Hf": 3.16, "O": 64.85, "Ti": 21.09}, "method": "One cell of this glass, which learned potentials quenched from the melt and DFT then relaxed. One cell's values scatter about the glass's. Springs kept the hot anions from pairing. So fast a quench leaves more disorder than a real glass has, and the composition may really crystallise or unmix. VASP then calculated the cells in r²SCAN+rVV10 at one k-point, without spin. A cell counts as relaxed if no force is over 0.15 eV/Å. A learned potential proposes how the ions follow a strain or a field, and directions in which it slides are pinned. That can leave one cell's modulus a fifth too high. The moduli are Voigt's averages, an upper bound. Neighbours are counted within 1.32 times the cation's usual distance to its three nearest anions, and their means are over the cations. The mean bond length averages each kind of bond's median. The formation energy is from the elements' crystals and molecules, whose runs had their own cutoff and k-meshes, with no correction. The electrons' responses are plain r²SCAN's. The spectrum is of independent electrons on a finer mesh, with the empty bands raised by HSE06's shift. Tauc's line is fitted where α is 30,000 to 200,000 per cm, and no gap is given where it ends well below the cells' lowest transitions. The index is at 633 nm, from ε∞ in a finite field, with that spectrum's dispersion.", "check_against_measurements": {"summary": "Against measurements on dense films and bulk glasses of oxides and oxynitrides, this method's mean error, and its root-mean-square error in a change, were: density 1% low and 5% (45 cases); Young's modulus 18% low and 21% (29 cases); index 1% high and 3% (34 cases); dielectric constant κ 3% low and 37% (76 cases); Tauc gap 13% low and 23% (31 cases, and 1 with no value). Over amorphous materials of all sorts, they were 1% high and 2% for 50 bond lengths, and 1% high and 13% for 53 coordination numbers. No formation energy or thermal conductivity was compared.", "properties": {"density": {"bar": "met", "least_change_taken_as_resolved": "12%"}, "Young's modulus": {"bar": "missed, with an error in a change of 21% (23% among films), against a bar of 11% and 64% for predicting no change", "least_change_taken_as_resolved": "26%"}, "refractive index": {"bar": "missed, with an error in a change of 4.1% among films, against a bar of 3.5% and 19% for predicting no change", "least_change_taken_as_resolved": "7%"}, "dielectric constant κ": {"bar": "missed, with an error in a change of 37% (45% among films), against a bar of 15% and 90% for predicting no change", "least_change_taken_as_resolved": "57%"}, "Tauc gap": {"bar": "missed, with an error in a change of 23%, against a bar of 9% and 39% for predicting no change", "least_change_taken_as_resolved": "26%"}, "mean bond length": {"bar": "missed, with an error in a change of 2.7% among films, against a bar of 2% and 22% for predicting no change", "least_change_taken_as_resolved": "4%"}, "mean coordination number": {"bar": "missed, with an error in a change of 13% (15% among films), against a bar of 10% and 69% for predicting no change", "least_change_taken_as_resolved": "17%"}}}, "atoms_in_the_cell": {"Al": 10, "Hf": 3, "O": 63, "Ti": 21}, "density_g_per_cm3": 4.393, "youngs_modulus_gpa": 144.42, "mean_coordination": 5.529, "mean_bond_length_angstrom": 1.933, "formation_energy_ev_per_atom": -3.323, "static_dielectric_constant": 23.59, "refractive_index": 2.218, "tauc_gap_ev": 4.055, "bulk_modulus_gpa": 106.3, "shear_modulus_gpa": 56.699, "electronic_dielectric_constant": 4.681, "hse06_gap_between_levels_at_gamma_ev": 4.031, "failures": [], "structure_from_the_learned_potential": {"cubic_cell_side_angstrom": 10.202, "positions_angstrom": {"Al": [[7.81, 0.439, 5.817], [4.722, 5.192, 1.631], [5.711, 0.217, 3.356], [2.392, 4.478, 2.87], [3.961, 6.524, 8.16], [0.831, 6.018, 4.517], [5.275, 1.288, 0.58], [3.706, 3.816, 9.733], [6.925, 4.953, 0.162], [1.097, 6.842, 7.268]], "Hf": [[9.642, 9.91, 1.753], [5.881, 6.585, 5.786], [9.869, 2.768, 4.281]], "O": [[3.344, 3.011, 5.372], [4.443, 1.267, 4.001], [6.977, 9.895, 4.443], [2.927, 4.97, 1.112], [9.294, 6.48, 3.867], [4.33, 2.842, 8.295], [10.132, 8.174, 7.647], [8.557, 1.039, 0.572], [9.74, 5.752, 7.563], [1.113, 1.415, 4.623], [6.709, 5.608, 1.834], [8.797, 4.406, 5.186], [0.939, 4.326, 3.946], [7.13, 5.386, 7.195], [3.516, 7.128, 9.816], [9.207, 9.605, 5.521], [7.889, 8.659, 2.327], [2.72, 7.733, 7.464], [5.987, 8.303, 0.316], [4.226, 4.456, 3.212], [1.127, 6.474, 9.164], [5.888, 2.563, 5.929], [6.363, 4.767, 4.856], [4.379, 5.462, 6.659], [7.174, 2.861, 7.945], [2.57, 9.474, 4.056], [2.279, 2.734, 2.577], [2.185, 6.335, 3.335], [7.416, 3.283, 0.43], [3.989, 0.642, 6.769], [9.04, 1.345, 3.037], [8.74, 3.845, 2.716], [8.2, 5.884, 9.599], [2.127, 2.678, 9.859], [4.398, 2.761, 0.827], [10.108, 8.849, 3.387], [4.521, 6.894, 2.026], [2.979, 4.95, 8.534], [9.366, 0.983, 8.275], [1.777, 10.119, 6.35], [6.382, 0.893, 1.869], [3.851, 0.293, 0.972], [6.208, 0.974, 9.315], [6.837, 7.04, 3.882], [6.643, 0.036, 7.106], [0.89, 7.562, 5.466], [1.536, 2.794, 7.228], [8.472, 2.08, 5.706], [4.335, 7.513, 4.896], [7.759, 7.564, 6.062], [9.749, 3.314, 9.247], [1.49, 0.086, 8.844], [7.935, 8.54, 8.716], [2.401, 8.21, 1.507], [9.983, 8.658, 0.248], [1.08, 0.659, 1.369], [1.671, 5.425, 6.177], [4.285, 9.427, 8.995], [5.533, 7.513, 7.742], [5.205, 4.987, 10.064], [5.002, 8.954, 2.695], [6.483, 2.812, 3.273], [0.37, 5.528, 1.024]], "Ti": [[0.815, 9.313, 4.985], [4.069, 8.598, 0.656], [8.2, 2.107, 9.272], [6.363, 7.642, 2.035], [7.773, 2.266, 2.035], [8.286, 6.812, 7.686], [2.846, 9.575, 7.789], [7.94, 5.245, 3.656], [2.868, 1.126, 5.165], [9.955, 5.222, 9.574], [5.04, 3.14, 4.269], [3.384, 7.877, 3.471], [0.914, 2.006, 8.616], [7.398, 3.73, 6.257], [5.442, 1.713, 7.569], [8.366, 8.312, 4.217], [6.186, 9.102, 8.547], [2.521, 1.68, 1.226], [2.883, 4.241, 6.788], [9.745, 9.363, 8.847], [1.94, 6.596, 0.659]]}}, "structure_relaxed_by_dft": {"cubic_cell_side_angstrom": 10.213, "positions_angstrom": {"Al": [[7.815, 0.435, 5.835], [4.732, 5.192, 1.635], [5.718, 0.215, 3.367], [2.396, 4.487, 2.874], [3.965, 6.535, 8.157], [0.838, 6.029, 4.52], [5.278, 1.298, 0.592], [3.718, 3.822, 9.74], [6.94, 4.956, 0.174], [1.095, 6.859, 7.265]], "Hf": [[9.641, 9.916, 1.758], [5.885, 6.591, 5.787], [9.871, 2.769, 4.289]], "O": [[3.341, 3.011, 5.38], [4.458, 1.275, 4.007], [6.977, 9.91, 4.462], [2.936, 4.981, 1.112], [9.31, 6.491, 3.866], [4.33, 2.848, 8.298], [10.158, 8.194, 7.66], [8.548, 1.028, 0.583], [9.743, 5.763, 7.557], [1.105, 1.409, 4.632], [6.716, 5.616, 1.841], [8.814, 4.416, 5.194], [0.938, 4.332, 3.951], [7.129, 5.379, 7.206], [3.541, 7.123, 9.827], [9.207, 9.603, 5.533], [7.892, 8.679, 2.342], [2.72, 7.742, 7.478], [5.996, 8.341, 0.318], [4.231, 4.461, 3.215], [1.134, 6.466, 9.166], [5.892, 2.585, 5.936], [6.39, 4.782, 4.849], [4.387, 5.469, 6.652], [7.189, 2.841, 7.945], [2.577, 9.49, 4.066], [2.288, 2.738, 2.586], [2.2, 6.343, 3.341], [7.42, 3.28, 0.435], [3.995, 0.647, 6.763], [9.051, 1.34, 3.045], [8.744, 3.835, 2.73], [8.218, 5.87, 9.611], [2.13, 2.703, 9.878], [4.396, 2.769, 0.83], [10.122, 8.866, 3.397], [4.535, 6.901, 2.026], [2.997, 4.956, 8.538], [9.377, 0.988, 8.298], [1.777, 10.13, 6.351], [6.378, 0.895, 1.882], [3.852, 0.297, 0.961], [6.197, 0.981, 9.332], [6.839, 7.058, 3.883], [6.65, 0.041, 7.127], [0.886, 7.573, 5.466], [1.537, 2.811, 7.254], [8.475, 2.075, 5.702], [4.345, 7.531, 4.906], [7.776, 7.553, 6.06], [9.752, 3.308, 9.265], [1.509, 0.103, 8.845], [7.947, 8.537, 8.714], [2.413, 8.218, 1.491], [10.013, 8.667, 0.245], [1.061, 0.683, 1.339], [1.674, 5.436, 6.19], [4.285, 9.43, 8.99], [5.548, 7.516, 7.75], [5.22, 4.987, 10.08], [4.993, 8.969, 2.704], [6.485, 2.82, 3.274], [0.382, 5.515, 1.019]], "Ti": [[0.807, 9.335, 4.998], [4.066, 8.614, 0.641], [8.196, 2.097, 9.287], [6.353, 7.651, 2.053], [7.783, 2.259, 2.041], [8.288, 6.814, 7.694], [2.85, 9.595, 7.791], [7.955, 5.25, 3.664], [2.869, 1.116, 5.162], [9.974, 5.219, 9.579], [5.046, 3.144, 4.273], [3.39, 7.899, 3.481], [0.918, 2.017, 8.646], [7.41, 3.738, 6.266], [5.447, 1.718, 7.571], [8.377, 8.316, 4.226], [6.194, 9.106, 8.573], [2.52, 1.687, 1.228], [2.892, 4.242, 6.791], [9.75, 9.372, 8.859], [1.948, 6.598, 0.641]]}}, "run_times": ["melt and quench on the learned potential PET-MAD-S 1.6 (with VASP's single points, to correct its pressure), 6 runs (97 to 102 atoms): 3,142 to 4,219 s each on 4 vCPUs (Intel Xeon).", "r²SCAN+rVV10 relaxation in VASP, 6 runs (97 to 102 atoms): 366 to 2,644 s each on 16 vCPUs (AMD EPYC).", "r²SCAN response to a field in VASP, 4 runs (97 to 102 atoms): 1,403 to 1,726 s each on 16 vCPUs (AMD EPYC).", "r²SCAN+rVV10 force constants in VASP, 4 runs (97 to 102 atoms): 705 to 1,036 s each on 16 vCPUs (AMD EPYC, Intel Xeon).", "r²SCAN+rVV10 elastic constants in VASP, 6 runs (97 to 102 atoms): 1,034 to 2,030 s each on 16 vCPUs (AMD EPYC).", "HSE06 levels in VASP, 4 runs (97 to 102 atoms): 170 to 278 s each on 16 vCPUs (AMD EPYC).", "r²SCAN optical spectrum in VASP, 4 runs (97 to 102 atoms): 388 to 1,734 s each on 16 vCPUs (AMD EPYC, Intel Xeon)."]}